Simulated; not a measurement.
{"formula": "TlPbCrCl6", "space_group": "P312", "property": "magnetocrystalline anisotropy and orbital moments", "method": {"name": "r²SCAN with spin–orbit coupling, in the projected form, by second variation", "program": "dft", "known_error": "On insulators with first-row d³ or high-spin d⁵ ions in our tests, it missed the measured anisotropy by up to 0.35 meV per magnetic atom. On eight of those in the DFT code, second variation missed by up to 0.13 meV, which was half of that crystal's measured value, and gave the wrong sign for one with a tiny anisotropy. r²SCAN has no unique form for spins that can tilt. On 60 random magnets with small cells, in the DFT code but with older PAW data and coarser k-meshes, the spin–orbit part in its multicollinear form, which we trust less, differed from the projected form's by a median of 21%, and had the other sign for 6. In the projected form, second variation came within 10% of self-consistent runs for 56 of the 58 of those that had both."}, "notes": ["These values belong to the calculated collinear order, which may well not be the real one, and another order would have others.", "Spin–orbit coupling is added to the collinear state by second variation. In r²SCAN the spin moments within atomic spheres are Cr ±2.70 μB. This calculation leaves out the U, so its moments and gap differ from the ground state's. Without spin–orbit coupling, and on a rough k-mesh, the gap is about 2.3 eV.", "With so heavy an element, second variation can be a third off a self-consistent result.", "The anisotropy is for 0 K, and includes the dipolar energy. We haven't tested the orbital moments against measurements.", "The remaining notes are on the crystal's structure and ground state.", "In our tests on five chlorides and bromides, the gap in r²SCAN with a U was up to 1.5 eV too narrow.", "r²SCAN+U+rVV10 can choose the wrong magnetic order, or give one to a crystal that really has none."], "structure": {"cell": {"a": 6.957, "c": 6.369}, "sites": [["Tl", "1a", 0, 0, 0], ["Pb", "1d", "1/3", "2/3", 0.5], ["Cr", "1f", "2/3", "1/3", 0.5], ["Cl", "6l", 0.3951, 0.0551, 0.7193]], "relaxed_in": "r²SCAN+U+rVV10 (U = 1 eV on Cr)", "starting_structure": "a calculated one from the Alexandria database"}, "values": {"anisotropy_constant_MJ_per_m3": 0.011, "anisotropy_energy_meV_per_magnetic_atom": 0.019, "easy_axis": "[0 0.09 1]", "direction_is_clear_of_the_known_error": false, "orbital_moments_μB": {"spins along [0 0.09 1]": {"Cr": -0.021}, "spins along [0 1 −0.11]": {"Cr": -0.021}}}, "ground_state": {"method": "r²SCAN+U+rVV10", "program": "dft", "energy_above_hull_meV_per_atom": 78, "magnetic_order": "antiferromagnetic"}, "notes_on_the_results": {"notes": ["In the calculated order, spins are opposed in all of the Cr–Cr pairs at 6.37 Å and in 2/3 at 6.96 Å. The real crystal's pattern can be another.", "The easiest direction comes out as [0 0.09 1]. Spins along [0 1 −0.11] cost 0.0187 meV per magnetic atom more, and along [210], the hardest, 0.0191. The barrier between the first two is K = 0.0112 MJ/m³. K is less than semilocal functionals usually miss by in an insulator, so which direction is easier isn't settled. The order has less symmetry than the crystal, and this is for the domain whose spins are reversed by the shortest step along [110] and kept by that along b.", "In meV per magnetic atom, the energy along [0 1 −0.11] less that along [0 0.09 1] is made of +0.0236 from spin–orbit coupling in second variation and −0.0049 from the dipolar fields between the atoms (without a sample's shape). Half the change in each element's spin–orbit energy is Tl −0.0014, Pb +0.0273, Cr −0.0043, Cl +0.0057. That splits what two elements cause together equally between them, and would add up to the first part if second order were exact.", "Orbital moments are means over a site's atoms, projected on orthogonalised (Löwdin) atomic orbitals, in second variation, and positive where parallel to the atom's spin.", "The dipolar part is summed over the spin density of the run without spin–orbit coupling. It leaves out each atom's field on itself, taking an atom to be all the points that lie nearest to it. With touching spheres as the atoms, it would be −0.0054 meV per magnetic atom, in place of −0.0049.", "In its projected form, r²SCAN sees the spin density only along the direction that is being tested, so a tilt of the spins away from that direction has no exchange field.", "The finest k-mesh has 192 points, with a smearing of 0.05 eV. The directions are compared by their free energies at that smearing. The PAW data and the cutoff, of 528 eV, are the defaults of the DFT code."]}, "run_times": {"this_property": ["r²SCAN single point (18 atoms, 24 k-points, spin-polarised): 58 s on 4 vCPUs (Intel Xeon).", "NumPy and SciPy, dipolar sum over the spin density: 27 s on 4 vCPUs (Intel Xeon).", "r²SCAN single point with force-theorem magnetic anisotropy, continued from the converged state, 2 runs (18 atoms, 24 k-points, spin-polarised): 4.1 min and 14 min (192-point k-mesh for the non-self-consistent bands) on 4 vCPUs (Intel Xeon).", "Together these used 79 vCPU-minutes."]}}